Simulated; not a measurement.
{"formula": "CuFeI4", "space_group": "I-4", "property": "effective masses", "method": {"name": "r²SCAN+U+rVV10 without spin–orbit coupling or phonons, as the bare bands' conductivity masses, averaged over each edge's carriers at 300 K", "program": "The DFT code and BoltzTraP2 26.3.1"}, "notes": ["A carrier's mass is the harmonic mean over directions.", "The distance to the next band is the least at one k-point, among the states within 0.1 eV of the edge.", "Spin–orbit coupling on its heavy atoms can change the masses markedly.", "Spin–orbit coupling splits a degenerate valence top, and can make the holes' density-of-states mass lighter.", "The moments are held in their order, which a real crystal may have lost at 300 K. Another order, even of nearly the same energy, can halve or double a heavy mass.", "These masses can depend strongly on the U, and with the same U two codes differed by a quarter in one of our tests. Real carriers in such a crystal may hop as small polarons, which are left out.", "The remaining notes are on the crystal's structure and ground state.", "Another structure of this formula, one from our own calculations in space group I222, lies 14 meV per atom below the crystal.", "r²SCAN binds monovalent Cu in halides too weakly against divalent Cu and the metal, by 0.3 to 0.5 eV for each Cu atom in our tests against measurement. So it makes the real CuCl, CuBr and CuI unstable, and halides with less Cu too stable.", "In our tests on five chlorides and bromides, the gap in r²SCAN with a U was up to 1.5 eV too narrow.", "With spin–orbit coupling a gap in r²SCAN+U+rVV10 is usually too narrow, so it needn't be nearer the real one than the gap without.", "r²SCAN+U+rVV10 can choose the wrong magnetic order, or give one to a crystal that really has none."], "caution": "Some of these results are doubtful; see the notes after them.", "values": {"electron_mass_mₑ": 4.7, "electron_masses_by_direction_mₑ": {"in the ab plane": 3.6, "along c": 13}, "electron_density_of_states_mass_mₑ": 3.2, "effective_density_of_conduction_states_at_300_K_per_cm3": 1.5e+20, "distance_to_the_next_conduction_band_of_its_spin_eV": 0.11, "hole_mass_mₑ": 2.5, "hole_masses_by_direction_mₑ": {"in the ab plane": 2.7, "along c": 2.1}, "hole_density_of_states_mass_mₑ": 4.8, "effective_density_of_valence_states_at_300_K_per_cm3": 2.7e+20, "distance_to_the_next_valence_band_of_its_spin_eV": 0.0}, "structure": {"cell": {"a": 6.058, "c": 11.436}, "sites": [["Cu", "2a", 0, 0, 0], ["Fe", "2c", 0, 0.5, 0.25], ["I", "8g", 0.2515, 0.2529, 0.1242]], "relaxed_in": "r²SCAN+U+rVV10 (U = 2.5 eV on Fe)", "starting_structure": "a calculated one, made by putting other elements into a structure from the Materials Project or the Crystallography Open Database and relaxing it with the learned potential PET-OMat"}, "ground_state": {"method": "r²SCAN+U+rVV10", "program": "dft", "energy_above_hull_meV_per_atom": 56, "magnetic_order": "antiferromagnetic"}, "notes_on_the_results": {"notes": ["Two bands of one spin meet at the valence top, to within 5 meV.", "The gap of these bands, 0.84 eV, is well under HSE06's, 1.79, but HSE06 can overstate the gaps of such compounds, so either may be the nearer.", "The magnetic cell is twice as large as the crystal's primitive cell. That folds the bands, so the next band can be the same one, brought from another wavevector."], "on_the_method": {"known_error": "We have no test on magnets or on bands as narrow as its electrons', whose masses depend strongly on the functional and the U, and whose real carriers often hop as small polarons."}}, "run_times": {"this_property": ["r²SCAN+U+rVV10 single point with band energies, 5 runs (12 atoms, 100 k-points, spin-polarised): from 45 s (bands at 28 k-points) to 2.3 min (bands at 262 k-points) on 16 vCPUs, summing to 7.2 min.", "BoltzTraP2, band interpolation and Boltzmann transport (12 atoms, 18 bands, 428 irreducible k-points): 6 s on 4 vCPUs (AMD EPYC).", "Together these used 1.9 vCPU-hours."]}}